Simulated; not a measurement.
{"formula": "Cu3Mg2SbO6", "space_group": "R-3c", "property": "vacancy", "of": {"defect": "Mg vacancy", "charge": 0}, "method": {"name": "r²SCAN supercell, relaxed in a fixed cell", "program": "dft", "known_error": "In 25 pure metals the vacancy's energy was 0.3 eV from the measured one on average and up to 1.1 eV off, and five vacancies other than O's in compounds with a gap were 0.2 to 1.1 eV too low; no alloy or metallic compound was checked, and of magnetic compounds only two oxides, whose O vacancies were 0.3 and 0.9 eV too high."}, "notes": ["It is in a supercell of 96 atoms that repeats every 10.7 Å.", "In the compound the chemical potential of Mg is at most its element's, and wherever it is lower, the vacancy costs less by as much.", "Only the neutral defect was calculated, though in a crystal with a gap a charged one may cost less.", "The values leave out spin–orbit coupling.", "The remaining notes are on the crystal's structure and ground state.", "r²SCAN puts Cu's and Ag's filled d levels too high, so such a compound's gap is typically 0.8 to 1.5 eV too narrow, and can close."], "caution": "Some of these results are doubtful; see the notes after them.", "values": {"formation_energy_with_its_atom_put_in_its_element_eV": 6.43, "the_same_with_no_atom_moved_eV": 7.56, "element_as": "hcp Mg (space group P6_3/mmc)", "change_of_net_moment_muB": 2.0}, "structure": {"cell": {"a": 5.351, "c": 34.383}, "sites": [["Cu", "18e", 0.3482, 0, 0.25], ["Mg", "12c", 0, 0, 0.1671], ["Sb", "6b", 0, 0, 0], ["O", "36f", 0.0012, 0.3203, 0.5299]], "relaxed_in": "r²SCAN", "starting_structure": "a calculated one from the Open Quantum Materials Database"}, "ground_state": {"method": "r²SCAN", "program": "dft", "energy_above_hull_meV_per_atom": 0, "magnetic_order": "none"}, "notes_on_the_results": {"notes": ["Relaxing moves the nearest atoms: 6 O by 0.18 Å outwards.", "The crystal's gap in r²SCAN is 1.43 eV, and the vacancy leaves 2.0 empty states about 0.1 eV above the valence band.", "Many real oxides, nitrides and halides trap a hole on one or two anions beside a cation's vacancy, and a functional without exact exchange tends to spread it. So such a vacancy's empty levels may lie much deeper in the gap, and nothing here shows that it is a shallow acceptor.", "A learned potential (PET-OMat) gave DFT its first guess, and found no other low minimum by pushing the atoms around this vacancy. Four further starting structures for DFT had a new bond between two of the vacancy's anions. Those gave no clearly lower form."]}, "run_times": {"this_property": ["The learned potential PET-OMat, relaxations of a supercell with a vacancy (95 atoms, 1 defect position): 41 s on 16 vCPUs (AMD EPYC).", "r²SCAN relaxation in a fixed cell, 11 runs (9 k-points): from 30 s to 5.9 min (both of those: 95 atoms, spin-polarised, 3 steps) on 16 vCPUs, summing to 24 min.", "r²SCAN single point, 22 runs (95 atoms, spin-polarised): from 26 s to 2.3 min (both of those: 9 k-points) on 16 vCPUs, summing to 28 min.", "r²SCAN single point, 2 runs (24 atoms): 11 s (36 k-points) and 13 s (64 k-points) on 4 vCPUs (Intel Xeon).", "Together these used 14 vCPU-hours.", "Its runs, timed or not, include those on the perfect crystal, but not any shared ones behind its element's energy."]}}